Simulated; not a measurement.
{"series": "Capture at the levels of Se_As–Sn_Ga in zinc-blende GaAs", "what_changes": "the charge", "about": "These values are gathered from the members' own records, and the series may have further members that aren't given here. A pair of members is compared in the methods that have both. The methods disagree on it if two put it in opposite orders, each by more than any stated margin, and it's otherwise too close to tell if one is within that margin. Signs are counted likewise. A percentage is null where the mean size is within the margin. Agreement between methods doesn't show that they're right.", "quantities": [{"quantity": "the level above the valence band, in eV", "methods_and_checks": ["DFT, in supercells of 120 to 224 sites, with the screened hybrid HSE06, r²SCAN with 1/ε∞ of exact exchange (DD-r²SCAN), the middle-range hybrid HISS and plain r²SCAN. Each has its own band edges and its own curves, along the line between the two charges' minima. A small v is a vacancy. HSE06's levels passed their lab check, missing 55 measured ones, mostly in Si, Ge and GaN, by 0.13 eV on average (10% of the gap), while HISS's and r²SCAN's failed it. HSE06's differences within a host missed by 0.14 eV, nearly their own mean size, its only three in oxides were about 0.4 eV too shallow, and no gate oxide or silicon nitride was checked."], "members": [{"member": "(+2/+1)", "note": "+1 is never the stable charge. Its own record has further notes.", "HSE06": 1.07, "DD-r²SCAN": 1.02, "HISS": 1.27, "r²SCAN": 0.8}, {"member": "(+1/0)", "note": "+1 is never the stable charge. Its own record has further notes. In Se_As–Sn_Ga(0), Se has left its site.", "DD-r²SCAN": 1.05, "HISS": 1.22, "r²SCAN": 0.83}]}, {"quantity": "the mean of the two charges' relaxation energies, in eV", "methods_and_checks": ["DFT, in supercells of 120 to 224 sites, with the screened hybrid HSE06, r²SCAN with 1/ε∞ of exact exchange (DD-r²SCAN), the middle-range hybrid HISS and plain r²SCAN. Each has its own band edges and its own curves, along the line between the two charges' minima. A small v is a vacancy. These missed their lab check: 20 in HSE06, mostly in GaN, were too large by 0.17 eV on average (53% of their mean), as an offset and not a factor, though changes within a host were good to 28%."], "members": [{"member": "(+2/+1)", "note": "+1 is never the stable charge. Its own record has further notes. HSE06's, DD-r²SCAN's, HISS's and r²SCAN's rest on an extended curve."}, {"member": "(+1/0)", "note": "+1 is never the stable charge. Its own record has further notes. In Se_As–Sn_Ga(0), Se has left its site. r²SCAN's rests on an extended curve."}]}, {"quantity": "the classical barrier to capturing an electron, in eV, where the level is in the gap and the curves give one under 2.5", "methods_and_checks": ["DFT, in supercells of 120 to 224 sites, with the screened hybrid HSE06, r²SCAN with 1/ε∞ of exact exchange (DD-r²SCAN), the middle-range hybrid HISS and plain r²SCAN. Each has its own band edges and its own curves, along the line between the two charges' minima. A small v is a vacancy. These missed their lab check: half of 16 in HSE06 were 0.12 to 2.3 eV where the measured activation energy is under 0.09, so a high one doesn't show that the real capture is slow."], "members": [{"member": "(+2/+1)", "note": "+1 is never the stable charge. Its own record has further notes. HSE06's, DD-r²SCAN's, HISS's and r²SCAN's rest on an extended curve.", "HSE06": 0.0, "DD-r²SCAN": 0.0, "HISS": 0.01, "r²SCAN": 0.01}, {"member": "(+1/0)", "note": "+1 is never the stable charge. Its own record has further notes. In Se_As–Sn_Ga(0), Se has left its site. HISS's rests on an extended curve.", "HSE06": 0.01, "DD-r²SCAN": 0.01, "HISS": 0.0, "r²SCAN": 0.06}], "agreement": {"margin": 0.03, "all methods": {"on_each_member's_sign": {"agree": 0, "disagree": 0}, "on_each_pair's_order": {"agree": 0, "disagree": 0}}, "DD-r²SCAN against HSE06": {"on_each_member's_sign": {"agree": 0, "disagree": 0}, "on_each_pair's_order": {"agree": 0, "disagree": 0}, "mean_difference": 0.0, "mean_absolute_difference_as_percent_of_the_mean_size": null, "mean_absolute_difference_in_changes_between_members_as_percent_of_their_mean_size": null}, "HISS against HSE06": {"on_each_member's_sign": {"agree": 0, "disagree": 0}, "on_each_pair's_order": {"agree": 0, "disagree": 0}, "mean_difference": 0.0, "mean_absolute_difference_as_percent_of_the_mean_size": null, "mean_absolute_difference_in_changes_between_members_as_percent_of_their_mean_size": null}, "r²SCAN against HSE06": {"on_each_member's_sign": {"agree": 0, "disagree": 0}, "on_each_pair's_order": {"agree": 0, "disagree": 0}, "mean_difference": 0.03, "mean_absolute_difference_as_percent_of_the_mean_size": null, "mean_absolute_difference_in_changes_between_members_as_percent_of_their_mean_size": null}}}, {"quantity": "the classical barrier to capturing a hole, in eV, where the level is in the gap and the curves give one under 2.5", "methods_and_checks": ["DFT, in supercells of 120 to 224 sites, with the screened hybrid HSE06, r²SCAN with 1/ε∞ of exact exchange (DD-r²SCAN), the middle-range hybrid HISS and plain r²SCAN. Each has its own band edges and its own curves, along the line between the two charges' minima. A small v is a vacancy. These missed their lab check: half of 16 in HSE06 were 0.12 to 2.3 eV where the measured activation energy is under 0.09, so a high one doesn't show that the real capture is slow."], "members": [{"member": "(+2/+1)", "note": "+1 is never the stable charge. Its own record has further notes. DD-r²SCAN's rests on an extended curve."}, {"member": "(+1/0)", "note": "+1 is never the stable charge. Its own record has further notes. In Se_As–Sn_Ga(0), Se has left its site. HSE06's, DD-r²SCAN's, HISS's and r²SCAN's rest on an extended curve.", "HSE06": 0.08, "r²SCAN": 0.04}]}]}